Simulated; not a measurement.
{"formula": "YbCuGa3", "space_group": "C2/m", "property": "Bader charges", "method": {"name": "r²SCAN, with Bader's analysis of the density", "program": "our DFT code", "known_error": "In our tests on over 100 crystals, our DFT code's and VASP's mean charges of an element differed by 0.01 e in the median, and by about 0.3 e at most, in perchlorates, where our DFT code's match a calculation with all the electrons."}, "notes": ["Sites are numbered by element in the order of the structure's list, and are given only where an element's atoms differ by 0.05 e or more.", "A Bader charge is not an oxidation state: in a salt it's usually smaller, and in an alloy it also counts how the atoms share the space.", "Our own script averages the atoms' charges, and gives any maximum of the density on a bond between two like atoms of a non-metal or metalloid to those atoms.", "Electrons between the atoms, as in an electride, count as an atom's unless the density has a maximum there.", "The values leave out spin–orbit coupling.", "The remaining notes are on the crystal's structure and ground state.", "A real form can lie above another if it is made at high pressure or temperature. DFT can also misrank two forms, as r²SCAN puts rutile above anatase, and hcp Co above bcc.", "r²SCAN binds trivalent Yb too weakly, by about 0.6 eV for each Yb atom beyond its usual error, and divalent YbCl₂ by 0.4, in our tests against measurement. It also puts Yb's filled 4f levels too high, which narrows the gap of a compound of divalent Yb or closes it."], "caution": "The crystal's structure or ground state is in some doubt; see the notes after the results.", "values": {"mean_charges_e": {"Yb": 1.43, "Cu": -0.63, "Ga": -0.27}, "charges_of_unlike_sites_e": {"Ga1": -0.2, "Ga2": -0.1, "Ga3": -0.5}, "mean_basin_volumes_Å3": {"Yb": 16.7, "Cu": 16.8, "Ga": 18.5}}, "structure": {"cell": {"a": 11.395, "b": 4.087, "c": 8.203, "beta": 111.46}, "sites": [["Yb", "2a", 0, 0, 0], ["Yb", "2c", 0, 0, 0.5], ["Cu", "4i", 0.3833, 0, 0.1892], ["Ga", "4i", 0.2557, 0, 0.3703], ["Ga", "4i", 0.2448, 0, 0.8778], ["Ga", "4i", 0.3958, 0, 0.7002]], "relaxed_in": "r²SCAN", "starting_structure": "a measured one from the Crystallography Open Database"}, "ground_state": {"method": "r²SCAN", "program": "our DFT code", "energy_above_hull_meV_per_atom": 7, "magnetic_order": "none"}, "notes_on_the_results": {"notes": ["The remaining notes are on the crystal's structure and ground state.", "Its volume ends 6% smaller than in the measured structure from which it began, which is beyond the usual error.", "The crystal lies 7 meV per atom above another structure of this formula, one built by analogy with a form of SmCuGa₃, in space group I4mm.", "Spin–orbit coupling takes the ground state's density of states at the Fermi level from 0.49 to 0.82 per eV per atom. So large a change may come from a sharp peak, and is then unreliable."]}, "run_times": {"this_property": ["Our DFT code, r²SCAN single point with Bader charges (10 atoms, 525 k-points): 30 s on 16 vCPUs (AMD EPYC)."]}}